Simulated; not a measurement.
{"material": "amorphous Sc₀.₉Al₀.₁O₁.₅ on GaAs", "family": "amorphous insulators on silicon, germanium and other cubic channels", "design": {"channel": "GaAs", "host": "Sc", "guest": "Al", "share": 0.1, "nitrogen": 0}, "what": "one cell of amorphous Sc₀.₉Al₀.₁O₁.₅", "formula": "Al4Sc38O63", "method": "Quenched from the melt with the learned potential PET-MAD, which also gave the vibrations, and relaxed with its cell in r²SCAN (our DFT code). The gap with vibrations is from one snapshot, so its difference from the gap at rest is noisy. A gap is at Γ. It passes over one filled level for every 20 anions, and up to as many empty ones that are spread over fewer than ten atoms. Our DFT code is version 0.2.0, and VASP is version 6.6.1, in our patched build r10. PET-MAD gives forces in two ways, as the gradient of its energy and by a quicker direct prediction, which needn't agree with it. This cell was quenched with the gradient, and the glasses in the method's own check against measurements with the direct forces. The optical permittivity is from r²SCAN in VASP.", "check_against_measurements": {"summary": "This method failed its check, against internal photoemission from one group on 12 channels and photoemission from seven groups on silicon. Between channels, a change in the insulator's conduction edge over the channel's valence edge was 0.68 eV off (root mean square), where 0.5 was allowed and predicting no change gives 0.70. A change of insulator was 0.69 eV off for electrons, against 0.64, and 0.87 for holes, against 0.92. Without silica, both were about twice as far off as predicting no change. Against internal photoemission, the conduction edges of insulators other than silica lay 0.5 eV too low on silicon, on average, and 0.5 eV too high on germanium. Barriers for holes were 0.7 eV too high on average, and Al₂O₃'s and HfO₂'s on silicon 0.9 to 2.3 eV too high. Nine of the alloy channels weren't compared, SiGe among them. The channel's gap, which the barrier for electrons subtracts, is unchecked, as are the density, the permittivity and the bonds.", "properties": {}}, "caveats": ["By our own rule, a cell is partly crystallised if its cations' strongest Bragg peak is over half a perfect crystal's. Glassy ones have 0.15 to 0.4 of it, and some lie between.", "The hybrid's gaps of these glasses can miss those of real films by about 2 eV either way. Silica's is 9.9 eV against a measured 8.9 (Afanas'ev and Stesmans, 2000)."], "quench_ps": 14.4, "partly_crystallised": false, "density_g_cm3": 3.619, "optical_permittivity_zz": 4.031, "gap_ev": {"r2scan": 4.31, "hse06": 5.533, "dielectric_dependent_pbe0": 6.282, "dielectric_dependent_pbe0_with_vibrations": 5.986}, "cations": {"Al": {"anions_around": 4.75, "median_bond_angstrom": 1.832}, "Sc": {"anions_around": 5.921, "median_bond_angstrom": 2.115}}, "largest_force_left_ev_angstrom": 0.02, "structure_from_learned_potential": {"lattice_angstrom": [[10.917, 0.0, 0.0], [0.0, 10.917, 0.0], [0.0, 0.0, 10.917]], "sites_fractional": [["O", 0.1356, 0.6641, 0.6714], ["Sc", 0.6297, 0.3448, 0.6218], ["Sc", 0.8876, 0.823, 0.4828], ["Sc", 0.1672, 0.5428, 0.8205], ["Sc", 0.0779, 0.7926, 0.2668], ["O", 0.4004, 0.8179, 0.8029], ["O", 0.9642, 0.4581, 0.4233], ["Sc", 0.8679, 0.3031, 0.4592], ["O", 0.1061, 0.9226, 0.8761], ["O", 0.0466, 0.704, 0.448], ["Sc", 0.4332, 0.4643, 0.1876], ["O", 0.5111, 0.6077, 0.2995], ["O", 0.627, 0.7365, 0.7352], ["Sc", 0.9504, 0.586, 0.015], ["O", 0.6074, 0.7939, 0.9671], ["O", 0.4894, 0.863, 0.2599], ["O", 0.2576, 0.3116, 0.8218], ["O", 0.3375, 0.037, 0.8709], ["O", 0.2225, 0.3058, 0.5006], ["Sc", 0.1074, 0.2656, 0.9516], ["O", 0.8353, 0.5099, 0.8705], ["O", 0.3447, 0.5604, 0.8439], ["Sc", 0.2491, 0.9477, 0.7337], ["O", 0.7479, 0.8541, 0.1835], ["O", 0.8796, 0.9932, 0.8418], ["O", 0.3149, 0.3663, 0.0711], ["O", 0.9782, 0.9181, 0.3501], ["Sc", 0.3974, 0.9507, 0.3893], ["O", 0.2774, 0.106, 0.3546], ["O", 0.7102, 0.2114, 0.5134], ["O", 0.6955, 0.138, 0.2215], ["Sc", 0.3041, 0.2001, 0.1754], ["Sc", 0.5681, 0.1683, 0.086], ["Sc", 0.648, 0.7959, 0.3319], ["O", 0.5945, 0.4977, 0.8246], ["O", 0.8142, 0.4165, 0.6295], ["O", 0.8153, 0.9409, 0.6264], ["O", 0.4936, 0.3509, 0.4704], ["Sc", 0.2091, 0.7565, 0.5214], ["O", 0.637, 0.0526, 0.9393], ["Sc", 0.4072, 0.4067, 0.9178], ["Sc", 0.9957, 0.5633, 0.5697], ["O", 0.0185, 0.636, 0.1891], ["O", 0.2674, 0.1272, 0.6652], ["O", 0.5942, 0.0032, 0.7162], ["O", 0.5084, 0.5283, 0.0359], ["Sc", 0.2179, 0.9595, 0.0251], ["Al", 0.5919, 0.1481, 0.8017], ["O", 0.3241, 0.8986, 0.569], ["Sc", 0.8135, 0.1386, 0.938], ["Sc", 0.1393, 0.2754, 0.6583], ["Sc", 0.8932, 0.3536, 0.787], ["O", 0.4814, 0.2821, 0.2181], ["O", 0.7928, 0.6886, 0.3915], ["Sc", 0.1148, 0.1973, 0.3832], ["Sc", 0.611, 0.2448, 0.35], ["O", 0.9231, 0.2773, 0.9752], ["Sc", 0.8462, 0.2803, 0.1699], ["O", 0.1627, 0.3057, 0.2486], ["O", 0.8905, 0.0443, 0.0737], ["Sc", 0.3754, 0.2062, 0.5149], ["Sc", 0.6876, 0.4724, 0.9859], ["O", 0.2831, 0.5666, 0.2179], ["O", 0.8839, 0.6891, 0.6563], ["O", 0.0725, 0.8855, 0.1066], ["Sc", 0.016, 0.7754, 0.7669], ["Sc", 0.7204, 0.8932, 0.7939], ["O", 0.0768, 0.9084, 0.637], ["O", 0.4163, 0.0608, 0.0993], ["Al", 0.3578, 0.1829, 0.7961], ["O", 0.0524, 0.4355, 0.7066], ["O", 0.7659, 0.6079, 0.0941], ["Sc", 0.4701, 0.9286, 0.9672], ["Sc", 0.4708, 0.7913, 0.6318], ["Sc", 0.7306, 0.5838, 0.7091], ["Al", 0.9652, 0.9251, 0.9848], ["Sc", 0.494, 0.6641, 0.876], ["Sc", 0.8422, 0.0073, 0.2535], ["O", 0.8663, 0.792, 0.9519], ["O", 0.5085, 0.0979, 0.4355], ["O", 0.0682, 0.6689, 0.9003], ["Sc", 0.9624, 0.0491, 0.677], ["Sc", 0.8656, 0.546, 0.2897], ["O", 0.4835, 0.2316, 0.9051], ["O", 0.7528, 0.3748, 0.3173], ["Sc", 0.4783, 0.5389, 0.4664], ["O", 0.6979, 0.3, 0.0417], ["O", 0.751, 0.94, 0.401], ["O", 0.5536, 0.8607, 0.4894], ["O", 0.2552, 0.8136, 0.3348], ["Al", 0.7412, 0.7646, 0.0549], ["O", 0.0239, 0.1974, 0.7875], ["O", 0.1003, 0.4542, 0.9809], ["O", 0.9362, 0.4341, 0.1562], ["O", 0.3451, 0.8192, 0.05], ["Sc", 0.137, 0.4657, 0.1679], ["O", 0.4869, 0.2226, 0.6845], ["O", 0.3688, 0.6581, 0.5468], ["Sc", 0.6553, 0.0185, 0.5338], ["Sc", 0.3731, 0.7335, 0.2126], ["O", 0.7314, 0.2331, 0.7805], ["O", 0.6127, 0.5296, 0.5788], ["O", 0.1743, 0.1358, 0.057], ["O", 0.0022, 0.1911, 0.5492], ["O", 0.9302, 0.1887, 0.3127]]}, "structure_after_r2scan": {"lattice_angstrom": [[10.855, -0.137, -0.046], [-0.137, 10.855, 0.173], [-0.046, 0.173, 11.002]], "sites_fractional": [["O", 0.1305, 0.6672, 0.6718], ["Sc", 0.6319, 0.3421, 0.6152], ["Sc", 0.8882, 0.8254, 0.484], ["Sc", 0.167, 0.5467, 0.8193], ["Sc", 0.0759, 0.7956, 0.2679], ["O", 0.4018, 0.8196, 0.802], ["O", 0.9649, 0.4592, 0.4238], ["Sc", 0.8717, 0.2992, 0.4534], ["O", 0.1057, 0.9286, 0.8734], ["O", 0.0409, 0.7066, 0.4485], ["Sc", 0.4364, 0.464, 0.188], ["O", 0.5144, 0.6104, 0.3029], ["O", 0.6233, 0.7355, 0.7358], ["Sc", 0.9534, 0.5905, 0.0156], ["O", 0.6148, 0.7982, 0.9645], ["O", 0.4899, 0.8639, 0.2631], ["O", 0.2584, 0.3136, 0.8188], ["O", 0.3428, 0.0363, 0.868], ["O", 0.2242, 0.3035, 0.4959], ["Sc", 0.1088, 0.2684, 0.949], ["O", 0.8355, 0.5129, 0.8717], ["O", 0.3461, 0.5627, 0.842], ["Sc", 0.2521, 0.9457, 0.7332], ["O", 0.7472, 0.8481, 0.1872], ["O", 0.8767, 0.9933, 0.8441], ["O", 0.3147, 0.3678, 0.0717], ["O", 0.98, 0.9235, 0.3479], ["Sc", 0.3982, 0.9476, 0.3899], ["O", 0.2782, 0.1037, 0.3566], ["O", 0.7125, 0.2107, 0.5123], ["O", 0.6944, 0.1364, 0.2208], ["Sc", 0.3021, 0.1989, 0.175], ["Sc", 0.5659, 0.1688, 0.0858], ["Sc", 0.6454, 0.7891, 0.3359], ["O", 0.5907, 0.5007, 0.8312], ["O", 0.8136, 0.4261, 0.6294], ["O", 0.8168, 0.9415, 0.6273], ["O", 0.4958, 0.3472, 0.4634], ["Sc", 0.2052, 0.7552, 0.5207], ["O", 0.6331, 0.0574, 0.9428], ["Sc", 0.4094, 0.4086, 0.9174], ["Sc", 0.9832, 0.563, 0.5709], ["O", 0.0206, 0.6382, 0.1899], ["O", 0.2633, 0.1288, 0.6668], ["O", 0.5996, 0.0079, 0.7185], ["O", 0.5096, 0.5327, 0.0377], ["Sc", 0.225, 0.9625, 0.0228], ["Al", 0.5911, 0.1507, 0.8026], ["O", 0.3235, 0.8969, 0.5692], ["Sc", 0.8137, 0.1359, 0.9394], ["Sc", 0.1391, 0.2802, 0.655], ["Sc", 0.8924, 0.3576, 0.7886], ["O", 0.4824, 0.2796, 0.2152], ["O", 0.794, 0.6845, 0.3951], ["Sc", 0.1145, 0.1892, 0.3839], ["Sc", 0.6115, 0.2423, 0.3477], ["O", 0.924, 0.2771, 0.9768], ["Sc", 0.8474, 0.2814, 0.1672], ["O", 0.1595, 0.298, 0.2449], ["O", 0.892, 0.0388, 0.0733], ["Sc", 0.3744, 0.2013, 0.5136], ["Sc", 0.6887, 0.4747, 0.9876], ["O", 0.287, 0.5602, 0.2245], ["O", 0.8789, 0.6924, 0.6576], ["O", 0.079, 0.8863, 0.1051], ["Sc", 0.0134, 0.7754, 0.766], ["Sc", 0.7194, 0.8917, 0.792], ["O", 0.0757, 0.9102, 0.6375], ["O", 0.4101, 0.0587, 0.0975], ["Al", 0.3569, 0.186, 0.7945], ["O", 0.0521, 0.4377, 0.7044], ["O", 0.7678, 0.6061, 0.0978], ["Sc", 0.4736, 0.9288, 0.9652], ["Sc", 0.465, 0.7817, 0.6317], ["Sc", 0.724, 0.5837, 0.7107], ["Al", 0.9698, 0.9255, 0.9846], ["Sc", 0.4953, 0.6672, 0.8803], ["Sc", 0.8394, 0.0061, 0.2527], ["O", 0.8731, 0.788, 0.9587], ["O", 0.5095, 0.0954, 0.4377], ["O", 0.0736, 0.6728, 0.9001], ["Sc", 0.9654, 0.0498, 0.6817], ["Sc", 0.8653, 0.5472, 0.2879], ["O", 0.4834, 0.2355, 0.9024], ["O", 0.7546, 0.3739, 0.3128], ["Sc", 0.4692, 0.534, 0.4657], ["O", 0.6986, 0.3012, 0.0415], ["O", 0.7504, 0.9367, 0.4025], ["O", 0.5524, 0.8558, 0.4931], ["O", 0.2542, 0.8122, 0.3339], ["Al", 0.7444, 0.7639, 0.0585], ["O", 0.0203, 0.2025, 0.7866], ["O", 0.1016, 0.4561, 0.9801], ["O", 0.9395, 0.4362, 0.1558], ["O", 0.35, 0.816, 0.0494], ["Sc", 0.1386, 0.4627, 0.1672], ["O", 0.4867, 0.2221, 0.683], ["O", 0.3607, 0.6526, 0.5435], ["Sc", 0.6574, 0.0156, 0.5342], ["Sc", 0.3721, 0.7332, 0.2153], ["O", 0.7314, 0.2379, 0.7806], ["O", 0.601, 0.5277, 0.5835], ["O", 0.176, 0.1361, 0.0515], ["O", 0.0036, 0.1899, 0.5485], ["O", 0.9288, 0.1879, 0.3131]]}, "run_times": ["r²SCAN and HSE06 on the channel's crystal in our DFT code (8 atoms): 46 s on 16 vCPUs (Intel Xeon).", "melt and quench of the insulator on the channel with PET-MAD, 10 runs (235 atoms): 627 to 3,655 s each on 16 vCPUs (AMD EPYC, Intel Xeon).", "r²SCAN relaxation of the stack in our DFT code, 10 runs (235 atoms): 264 to 605 s each on 16 vCPUs (Intel Xeon).", "melt, quench and vibrations of the glass with PET-MAD, on its energy's gradient, 6 runs (105 atoms): 2,249 to 2,988 s each on 4 vCPUs (Intel Xeon).", "r²SCAN relaxation of the glass in our DFT code, 6 runs (105 atoms): 82 to 464 s each on 16 vCPUs (AMD EPYC, Intel Xeon).", "levels of the glass in our DFT code, once with HSE06 and twice with dielectric-dependent PBE0, 6 runs (105 atoms): 220 to 344 s each on 16 vCPUs (AMD EPYC)."]}